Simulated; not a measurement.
{"formula": "NaEu(SO4)2", "space_group": "P2_1/m", "property": "Bader charges", "method": {"name": "r²SCAN, with Bader's analysis of the density", "program": "our DFT code", "known_error": "In our tests on over 100 crystals, our DFT code's and VASP's mean charges of an element differed by 0.01 e in the median, and by about 0.3 e at most, in perchlorates, where our DFT code's match a calculation with all the electrons."}, "notes": ["A Bader charge is not an oxidation state: in a salt it's usually smaller, and in an alloy it also counts how the atoms share the space.", "Our own script averages the atoms' charges, and gives any maximum of the density on a bond between two like atoms of a non-metal or metalloid to those atoms.", "The remaining notes are on the crystal's structure and ground state.", "r²SCAN puts Eu's filled 4f levels too high, which narrows the gap of a compound of divalent Eu or closes it, and its volume can be 5% too small. It also binds trivalent Eu too weakly, by about 0.6 eV for each Eu atom beyond its usual error, in our test against measurement.", "Beside the open 4f shell of trivalent Ce, Eu or Yb, the gap in r²SCAN usually opens at the 4f levels, and was 4 to 8 times too narrow in our tests on five oxides.", "r²SCAN can choose the wrong magnetic order, or give one to a crystal that really has none."], "caution": "The crystal's structure or ground state is in some doubt; see the notes after the results.", "structure": {"cell": {"a": 4.73, "b": 7.016, "c": 9.519, "beta": 96.96}, "sites": [["Na", "2e", 0.1439, 0.25, 0.3359], ["Eu", "2e", 0.1502, 0.25, 0.8172], ["S", "2e", 0.6437, 0.25, 0.0734], ["S", "2e", 0.6667, 0.25, 0.5794], ["O", "2e", 0.3318, 0.25, 0.0734], ["O", "2e", 0.3653, 0.25, 0.608], ["O", "2e", 0.6776, 0.25, 0.4279], ["O", "2e", 0.6938, 0.25, 0.9205], ["O", "4f", 0.1832, 0.5826, 0.3489], ["O", "4f", 0.2252, 0.5801, 0.8557]], "relaxed_in": "r²SCAN", "starting_structure": "a guess, made by putting other elements into another crystal's structure, and relaxing or resizing it with learned potentials"}, "values": {"mean_charges_e": {"Na": 0.92, "Eu": 2.23, "S": 4.09, "O": -1.42}, "mean_basin_volumes_Å3": {"Na": 8.7, "Eu": 15.0, "S": 3.4, "O": 15.8}}, "ground_state": {"method": "r²SCAN", "program": "our DFT code", "energy_above_hull_meV_per_atom": 0, "magnetic_order": "ferromagnetic", "kind_of_order_is_decided_in_this_method": false}, "notes_on_the_results": {"notes": ["The remaining notes are on the crystal's structure and ground state.", "Its Eu has a moment of about 6 μB, which marks it as trivalent, or nearly so. The real trivalent ion has no moment in its ground state, since its orbital moment, which is left out here, cancels its spin. r²SCAN also puts its one empty majority-spin 4f level at or just above the Fermi level, which closes any real gap or makes it far too narrow.", "The magnetic order is undecided, since the lowest states are too close to rank with confidence.", "A distortion to a lower symmetry shifts atoms by up to 0.04 Å, which is averaged out in the structure that is given."]}, "run_times": {"this_property": ["Our DFT code, r²SCAN single point with Bader charges (48 atoms, 64 k-points, spin-polarised): 10 min on 16 vCPUs (Intel Xeon)."]}}